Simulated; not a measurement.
{"property": "XPS core-level shifts at a defect", "host": "wurtzite GaN", "formula": "GaN", "space_group": "P6_3mc", "defect": "Cd on a site of Ga next to an interstitial Ga", "symbol": "Cd_Ga–Ga_i(+2)", "charge": 2, "series": ["Core-level shifts of Cd in wurtzite GaN", "Core-level shifts of the host's atoms around a guest on a site of Ga next to an interstitial Ga in wurtzite GaN"], "method": "Every value is calculated by DFT, and not measured, in the plane-wave PAW program VASP 6.6.1. The cell has 156 sites, on a lattice from r²SCAN in our DFT code, with one mean-value k-point, a cutoff of 410 eV, a finer grid for the density than usual and the PAW files Cd, Ga_d_GW and N. The start is the lowest state of this charge in an earlier search of many sites, shapes and spins, in r²SCAN and HSE06. Its relaxation is in the meta-GGA r²SCAN, as a closed shell. That state's bonds, charges and core levels are used to choose at most three atoms, within 5.5 Å of the defect. On that structure, r²SCAN, the screened hybrid HSE06 and the GGA PBEsol give each one's binding energy as the difference of two total energies (ΔSCF), without and with a whole core hole. Its electron leaves the cell, the valence electrons relax, and the atoms and the other core electrons are held. The hole has no spin, and there is no spin–orbit coupling. Such an energy holds a constant of the PAW file, so only its shift is given, from a reference in the same supercell. Our own code aligns each cell with the perfect one by its far atoms' core levels, and takes out the potential of a charged defect's images, as Kumagai and Oba's point charges (Phys. Rev. B 89, 195205) in the crystal's calculated static permittivity. Bader charges are from critic2, with the smooth valence density summed in the whole density's basins, so they can differ from all-electron ones. The warm-ups start from neutral atoms' density, which in a charged cell draws a harmless warning from VASP's mixer (BRMIX).", "definitions": "A positive shift is to a higher binding energy. It's that between two peaks of one sample, with one Fermi level, in the limit of few defects. A defect that moves the Fermi level also moves all the peaks together, which isn't counted. A charged defect's own potential is counted, with no screening by free carriers or by a nearby defect of the other sign. The initial-state part is from the Kohn–Sham core level in the ground state, and the screening part is the rest, which is negative where the electrons screen the hole better than at the reference. The final state is the one that an SCF with a closed shell reached, and there are no satellites, widths or intensities. Few atoms lie beside a dilute defect, so a shift doesn't show that its peak could be seen. A small v is a vacancy.", "lab_check": "This method missed its lab check, whose mark was a mean miss of 25%. On 36 shifts of a host's atom with one or two known bonds changed, r²SCAN's mean miss was 0.63 eV, or 56% of the measured shifts' mean size (59% in HSE06 and 52% in PBEsol). Of the 34 that were measured at 0.3 eV or more, it gave 33 the right sign and 1 almost no shift, but it gave the smaller shift of Si–H in silicon the wrong sign. All are lines of O, C, Si, Ge or As, so no metal's line was checked, and none was measured at a lone defect in a bulk crystal. They are of the same bond at a surface, at an interface or in a film, where its strain, screening and charge differ. Our shift was too large in 13 of the 14 where our defect was charged (mostly O–H), and too small in 15 of the 22 where it was neutral. On 6 shifts between two forms of a guest, mostly in heavily doped or implanted samples, r²SCAN's mean miss was 2.55 eV (89%), with every sign right. Most of that miss is from two shifts in SiO₂ between forms of opposite charge, which it made about 2.5 times too large.", "known_error": "In our tests in r²SCAN, a cell about twice as large moved 35 shifts at 16 charged defects by a mean 0.02 eV (1.5% of their mean size) and at most 0.08, and 12 shifts at 6 neutral ones by a mean 0.04 eV (6%) and at most 0.15, at a deep defect in silicon. A cutoff of 600 eV with harder PAW files for the light elements moved 20 shifts by a mean 0.01 eV (0.7%). Like atoms' core levels in the perfect cells differ by up to 0.04 eV, and mostly by under 0.01, so a shift of under 0.1 eV means little. Searching 61 defects again, with three times the random moves, found a lower state at 7 of their 183 stable charges (4%).", "lines": [{"line": "Cd 3d", "atom": "Cd2", "which": "the defect's own Cd", "neighbours_in_r²SCAN": "5 N at 2.05 to 2.43 Å and 5 Ga at 2.40 to 2.62 Å", "Bader_charge_in_r²SCAN_e": 0.95, "against": "the line of Cd_Ga(-1) in the same crystal", "shift_eV": {"r²SCAN": 2.82, "HSE06": 2.89, "PBEsol": 2.7}, "agreement_between_methods": "The three methods agree on the sign. They span 0.19 eV, or 7% of their mean size.", "parts_in_r²SCAN_eV": {"initial_state": 2.99, "screening": -0.17}, "alignment_and_images_included_in_r²SCAN_eV": 1.08, "reference_sites_in_r²SCAN": [{"neighbours": "4 N at 2.18 Å", "Bader_charge_e": 0.98}]}, {"line": "Ga 2p", "atom": "Ga1", "which": "part of the defect itself, on no site of Ga's own or sharing one", "neighbours_in_r²SCAN": "4 N at 1.85 to 2.06 Å, 1 Cd at 2.40 Å and 3 Ga at 2.55 to 2.66 Å", "Bader_charge_in_r²SCAN_e": 1.53, "against": "the line of Ga in the perfect crystal", "shift_eV": {"r²SCAN": 1.76, "HSE06": 1.83, "PBEsol": 1.69}, "agreement_between_methods": "The three methods agree on the sign. They span 0.14 eV, or 8% of their mean size.", "parts_in_r²SCAN_eV": {"initial_state": 1.94, "screening": -0.18}, "alignment_and_images_included_in_r²SCAN_eV": 0.74, "reference_sites_in_r²SCAN": [{"neighbours": "4 N at 1.95 Å", "Bader_charge_e": 1.61}]}, {"line": "N 1s", "atom": "N6", "which": "the N whose bonds the defect changes most, or one of several such, which is on or near a site of its own, 2.1 Å from the nearest part of the defect", "neighbours_in_r²SCAN": "3 Ga at 1.88 to 1.96 Å and 1 Cd at 2.05 Å", "Bader_charge_in_r²SCAN_e": -1.56, "against": "the line of N in the perfect crystal", "shift_eV": {"r²SCAN": 0.12, "HSE06": 0.13, "PBEsol": 0.16}, "agreement_between_methods": "The three methods agree on the sign. They span 0.04 eV, or 29% of their mean size.", "parts_in_r²SCAN_eV": {"initial_state": 0.27, "screening": -0.15}, "alignment_and_images_included_in_r²SCAN_eV": 0.72, "reference_sites_in_r²SCAN": [{"neighbours": "4 Ga at 1.95 Å", "Bader_charge_e": -1.61}]}], "structure_in_r²SCAN": {"shape": "One Ga lies between the sites, with 4 N at 1.85 to 2.06 Å, 1 Cd at 2.40 Å and 3 Ga at 2.55 to 2.66 Å. One Cd lies between the sites, with 5 N at 2.05 to 2.43 Å and 5 Ga at 2.40 to 2.62 Å. A 4-fold site of Ga is empty, 1.09 Å from the Ga and 1.52 Å from the Cd. Those two atoms are 2.40 Å apart.", "largest_force_eV_per_Å": 0.03, "triplet_above_the_closed_shell_at_this_structure_and_k_point_eV": 3.0, "nearest_and_most_shifted_atoms": {"columns": "atom, x, y and z (Å from the defect's middle), Bader charge (e), and initial-state shift (eV; Cd 3d, Ga 2p and N 1s) from its own site in the perfect crystal, or for one of the defect's own atoms from its reference", "rows": ["Ga1 -0.450 0.261 -1.008 +1.53 +1.94", "Cd2 0.762 -0.441 0.939 +0.95 +2.99", "N3 -2.032 1.170 -0.707 -1.59 +0.95", "N4 1.331 1.115 -0.686 -1.59 +1.32", "N5 -0.303 -1.710 -0.689 -1.59 +1.30", "N6 -0.323 0.188 2.564 -1.56 +0.27", "N7 -0.332 0.195 -3.059 -1.67 +1.43", "N8 1.252 -2.560 2.006 -1.61 +1.06", "N9 2.846 0.191 2.010 -1.61 +1.06", "Ga10 -2.102 1.208 -2.699 +1.60 +1.10", "Ga11 3.038 0.207 -0.015 +1.58 +1.33", "Ga12 1.336 -2.736 -0.014 +1.58 +1.33", "Ga13 -0.403 -1.745 2.883 +1.59 +0.84", "Ga14 1.311 1.219 2.893 +1.59 +0.84", "Ga15 1.410 1.162 -2.673 +1.61 +1.10", "Ga16 -0.303 -1.799 -2.678 +1.61 +1.09"]}, "references": {"Cd_Ga(-1)": "One Cd lies on a 4-fold site of Ga, with 4 N at 2.18 Å."}, "primitive_cell_Å": ["3.1839 0.0000 0.0000", "-1.5920 2.7574 0.0000", "0.0000 0.0000 5.1846"], "supercell_matrix": [[3, -1, 1], [-2, -3, 2], [1, -2, -2]], "nearest_image_Å": 12.6}, "run_times": ["r²SCAN relaxation in VASP, with core levels and a triplet's single point, 2 runs (156 to 157 atoms): 1,294 to 1,542 s each on 16 vCPUs (AMD EPYC).", "r²SCAN relaxation of the perfect cell in VASP, with core levels (156 atoms): 701 s on 16 vCPUs (AMD EPYC).", "r²SCAN single point in VASP, and its Bader charges in critic2, 3 runs (156 to 157 atoms): 596 to 862 s each on 16 vCPUs (AMD EPYC).", "r²SCAN single points without a core hole and with each, in VASP, from a semilocal warm-up, 4 runs (156 to 157 atoms): 727 to 2,594 s each on 16 vCPUs (AMD EPYC).", "HSE06 single point without a core hole, in VASP, from a semilocal warm-up, 3 runs (156 to 157 atoms): 2,176 to 3,015 s each on 16 vCPUs (AMD EPYC).", "HSE06 single point with a core hole, in VASP, from a semilocal warm-up, 6 runs (156 to 157 atoms): 1,786 to 3,451 s each on 16 vCPUs (AMD EPYC, Intel Xeon).", "PBEsol single points without a core hole and with each, in VASP, from a semilocal warm-up, 4 runs (156 to 157 atoms): 472 to 1,924 s each on 16 vCPUs (AMD EPYC, Intel Xeon).", "PBEsol single point without a core hole, in VASP, from a semilocal warm-up (156 atoms): 181 s on 16 vCPUs (Intel Xeon)."]}